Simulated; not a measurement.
{"formula": "Rb3NiH5", "space_group": "P4/mbm", "property": "relaxed structure and formation energy", "method": {"name": "r²SCAN", "program": "dft", "known_error": "On compounds other than oxides and halides in our tests, it missed measured formation enthalpies by 0.06 eV per atom and volumes by 1.6% on average. Its competing phases and elements may have used any of our builds. Put on one zero, their energies agreed within 0.13 meV per atom in nine of ten, but about one magnetic run in fifty ended in another state."}, "notes": ["A learned potential took the relaxation's first steps, and DFT finished it. No distortion of lower symmetry was looked for, except any that an order of spins or orbitals brings, so the crystal may be unstable against one.", "In our tests the cohesive energies of 22 transition metals missed by 0.4 eV per atom on average, and a compound carries its elements' errors in proportion.", "The formation energy leaves out zero-point energy, which matters with so much hydrogen.", "A label such as Rb1 counts that element's sites, in the structure's order.", "The formation energy is relative to bcc Rb, ferromagnetic fcc Ni and H₂ molecules.", "The gap in r²SCAN is typically 20 to 30% too narrow, by our tests."], "structure": {"cell": {"a": 7.627, "c": 5.885}, "sites": [["Rb", "2a", 0, 0, 0], ["Rb", "4h", 0.1826, 0.6826, 0.5], ["Ni", "2d", 0, 0.5, 0], ["H", "2b", 0, 0, 0.5], ["H", "8k", 0.399, 0.899, 0.1821]], "relaxed_in": "r²SCAN", "before_relaxation": {"source": "a guess, made by putting other elements into another crystal's structure, and relaxing or resizing it with learned potentials", "space_group": "P4/mbm", "cell": {"a": 7.697, "c": 5.999}, "sites": [["Rb", "2a", 0, 0, 0], ["Rb", "4h", 0.1796, 0.6796, 0.5], ["Ni", "2d", 0, 0.5, 0], ["H", "2b", 0, 0, 0.5], ["H", "8k", 0.4006, 0.9006, 0.1804]]}}, "values": {"formation_energy_eV_per_atom": -0.241, "energy_above_hull_meV_per_atom": 17, "cohesive_energy_eV_per_atom": 2.31, "band_gap_eV": 2.26, "gap_is_direct": false, "least_direct_gap_eV": 2.33, "density_g_per_cm3": 3.11, "volume_Å3_per_atom": 19.02, "magnetic_order": "none", "dimensions_of_bonding": 3, "is_polar": false, "nearest_neighbours_Å": {"Ni–H": 1.53, "Rb–H": 2.79}, "neighbours": {"Rb1": "10 H (2 at 2.94 and 8 at 3.32 Å)", "Rb2": "8 H (2 at 2.79, 4 at 2.93 and 2 at 2.99 Å)", "Ni": "4 H at 1.53 Å [NiH₄ square]", "H1": "6 Rb (4 at 2.79 and 2 at 2.94 Å)", "H2": "1 Ni at 1.53 Å and 5 Rb (2 at 2.93, 1 at 2.99 and 2 at 3.32 Å)"}, "shortest_distances_of_other_pairs_Å": {"Rb–Ni": 3.54, "Rb–Rb": 3.94}, "lowest_mixture_of_other_formulas": [{"formula": "RbNiH3", "space_group": "P6_3/mmc", "share_of_atoms": 0.556, "formation_energy_eV_per_atom": -0.26, "structure_is_by_analogy": true}, {"formula": "RbH", "space_group": "Fm-3m", "share_of_atoms": 0.444, "formation_energy_eV_per_atom": -0.257, "structure_is_from": "the Materials Project"}], "energy_above_that_mixture_meV_per_atom": 17}, "notes_on_the_results": {"notes": ["The hull is built from a list of measured and predicted phases of these elements, in the same method. Most of those were relaxed by a learned potential and then loosely by DFT, which in a few left the potential's cell as it was. Where a further search of such a phase's structure and magnetic order ended lower and lowers the hull, that result counts.", "Learned potentials relaxed some other structures of this formula and put them higher, and DFT didn't calculate them. The nearest is in space group I4/mcm, and is estimated to lie about 140 meV per atom higher.", "The relaxed crystal is itself among the listed phases, one built by analogy with a form of Rb₃PdH₅.", "No moments survive from a start with parallel spins.", "The band gap is indirect, from A to a point near k = (0.33, 0.33, 0). The least direct gap lies at a point near k = (0.33, 0.33, 0). Here k is in the reciprocal axes of the conventional cell."]}, "run_times": {"relaxation_and_ground_state": ["The learned potential PET-OMat, first guess at the structure, which DFT may not use (18 atoms): 14 s on 4 vCPUs (AMD EPYC).", "r²SCAN single point, 2 runs (18 atoms): 23 s (175 k-points) and 28 s (36 k-points, spin-polarised) on 4 vCPUs (Intel Xeon).", "r²SCAN relaxation (18 atoms, 36 k-points, 4 steps): 13 s on 4 vCPUs (Intel Xeon).", "r²SCAN single point with band energies (18 atoms, 36 k-points, bands at 37 k-points): 5 s on 16 vCPUs (AMD EPYC).", "r²SCAN single point with band energies (18 atoms, 36 k-points, bands at 14 k-points): 11 s on 4 vCPUs (Intel Xeon).", "Together these used 7.3 vCPU-minutes."]}}